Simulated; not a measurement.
{"material": "amorphous SiO₂/largely crystalline HfO₂ with an oxide layer of Sm, at 10.9×10¹⁴ cations/cm²", "family": "thinner and thicker dipole layers between amorphous silica and largely crystalline hafnia", "design": {"dopant": "Sm", "codopant": null, "share": 50, "cations": 12}, "added_cations_1e14_per_cm2": {"Sm": 10.88}, "method": "Learned potentials made this structure. NEP89 quenched the two films, and PET-MAD relaxed them, and then, with every mass set to 25 u, melted the middle of the stack at 5000 K, held it at 3200 K for 4.5 ps, cooled it to 1400 K in 9 ps and then to 100 K, and relaxed it. r²SCAN in our DFT code at 500 eV (PAW, Γ point, dipole correction) then relaxed it for up to 12 steps, towards 0.12 eV/Å. Atoms tagged 0 stayed where the potentials put them, and those tagged 2 moved as one body. The undoped stacks' and crystalline oxides' values were calculated beforehand in our DFT code, with the same PAW files. A threshold shift is the vacuum step of a blank, which is the same stack with a layer of HfO₂, less this stack's. The learned potential is poor for open 4f shells, so it melted Y in place of Sm, and only the DFT relaxation tells the two apart. There Sm is trivalent, with its 4f electrons held in the core, so their levels are left out of the gap. The blank's layer has as many cations as this one. What HSE06 adds to the blank is taken from a blank with eight. No cell was tested for whether bonds still join the silica to the hafnia.", "check_against_measurements": "At this dose the method failed its check. With La, Al and Y, mean shifts from the blank were 0.37 V off, where predicting no shift gives 0.29, though the three came out in the measured order. From the stack with no layer, which wasn't the check's zero, they were 0.20 V off. The measured values were interpolated or scaled from other doses, and the other elements and quantities are unchecked at this one. No measured shift was compared for Sm.", "limits": "There is no silicon channel, gate metal or fixed charge, and the layer was put at the interface by hand. The potentials have no explicit long-range electrostatics. PET-MAD's energies favour large dipoles more than r²SCAN's do, so it probably exaggerates differences between layers. The slab's free faces can set its gap. The melt's height is fixed by an assumed volume for each oxide, which the added thickness mostly repeats.", "note": "This is one small glass. Its step scatters from glass to glass by 0.6 to 1.2 V, depending on the layer, so only the mean of many is a prediction. A state's shares are as our DFT code divides it among the atoms, and another division would give other shares.", "caution": "Some of these results are doubtful; see the notes after them.", "zero_of_the_shifts": "The blank only adds HfO₂ to HfO₂, which should shift nothing, yet its vacuum step lies 0.41 ± 0.05 V from that of the stack with no layer, for an unknown cause. So the zero of these shifts is unsure by about that much, and those from the blank were mostly more negative than the measured ones.", "threshold_shift_of_all_cells_V": {"mean": -0.687, "standard_error": 0.083, "cells": 125, "mean_from_the_stack_with_no_layer": -0.275}, "r2SCAN": {"vacuum_step_hafnia_less_silica_eV": -0.99, "slab_gap_eV": 4.309, "highest_filled_state_shares": {"O": 0.93, "Si": 0.01, "Hf": 0.0, "Sm": 0.06}, "lowest_empty_state_shares": {"O": 0.52, "Si": 0.02, "Hf": 0.13, "Sm": 0.32}, "threshold_shift_V": -1.139, "largest_force_left_eV_per_angstrom": 0.09, "dopants": {"Sm": {"effective_coordination_number": 5.41, "oxygen_bond_angstrom": 2.316, "share_of_its_oxygens_on_Si": 0.56, "share_of_its_oxygens_on_Hf": 0.33}}, "Si_O_Si_bridges": 39, "oxygens_on_one_Si": 18, "O_O_bonds": 0}, "structure_from_the_learned_potentials": {"cell_angstrom": [10.5, 10.5, 31.0], "elements": "O Si O O O O O O O O O O O Si Si Si O O Si Si O O O O Si Si O Si Si O Si O Si O O O O Si O Si Si O O O Si O O O O O Si O O O O O O O Si O Si O Si O O Si Si Si Si O O O O Hf O O O Hf O O O Hf O O Hf O O Hf Hf O O Hf O O O O Hf O O O O Hf Hf O Hf O Hf Hf O Hf O O O Hf O O Hf O O Hf O O O Hf Hf O Hf O O O O Hf Hf O O Hf O O O O O Hf O O O O O Sm O O Sm O Sm Sm Sm O Sm O O O Sm O O O O O Sm Sm Sm Sm O Sm O O", "tags": "100110001110111100110010000011100110110001111101011010011110000111001100121121222111221122211111122121222221211212221121221121112212211221112221111111111111111111111111111111", "positions_angstrom": [[7.503, 8.655, 18.185], [8.002, 7.991, 6.305], [7.133, 3.147, 7.676], [7.887, 6.53, 9.701], [1.61, 6.478, 11.0], [8.863, 3.274, 5.768], [6.727, 7.056, 5.919], [1.797, 2.548, 8.755], [10.139, 7.185, 14.986], [4.542, 5.66, 16.827], [3.981, 6.588, 12.168], [3.029, 1.208, 6.841], [0.761, 9.769, 15.73], [7.766, 9.421, 11.193], [8.573, 3.578, 13.942], [3.278, 2.84, 16.431], [7.755, 9.486, 5.644], [6.931, 1.698, 5.42], [4.474, 5.13, 11.551], [2.36, 6.966, 12.347], [6.109, 5.636, 8.052], [7.339, 0.576, 7.78], [0.653, 4.378, 9.862], [2.779, 5.827, 8.657], [5.842, 5.8, 6.464], [6.678, 1.872, 8.547], [9.803, 2.257, 8.224], [6.895, 0.259, 6.221], [4.987, 9.171, 9.792], [2.51, 1.412, 16.204], [0.483, 8.174, 15.954], [10.271, 7.116, 8.436], [10.006, 3.238, 6.906], [4.104, 9.378, 11.141], [4.786, 4.255, 12.866], [5.298, 10.439, 6.223], [5.78, 5.296, 10.639], [8.469, 1.891, 11.211], [10.113, 4.796, 7.352], [2.876, 5.554, 7.057], [8.895, 7.682, 9.095], [7.3, 2.118, 10.052], [8.23, 2.819, 12.53], [6.467, 9.768, 10.193], [8.568, 9.096, 17.019], [2.11, 8.55, 12.528], [8.03, 8.326, 7.89], [3.217, 4.446, 10.776], [1.516, 6.285, 6.472], [3.048, 0.788, 12.608], [3.291, 9.713, 12.546], [4.183, 9.732, 8.389], [8.398, 0.348, 11.646], [0.881, 2.665, 6.256], [4.234, 6.1, 6.334], [8.987, 8.754, 10.292], [1.992, 7.615, 16.222], [3.988, 9.366, 14.026], [2.018, 5.258, 10.001], [3.01, 3.944, 6.864], [10.464, 6.344, 7.013], [6.355, 4.455, 5.649], [4.367, 0.51, 7.427], [7.256, 4.043, 14.8], [10.014, 2.201, 10.709], [6.291, 6.316, 9.486], [2.219, 2.569, 7.175], [7.271, 3.165, 6.064], [0.313, 2.817, 9.445], [5.298, 7.601, 9.524], [9.401, 7.14, 6.006], [5.075, 1.674, 8.329], [5.723, 9.665, 19.798], [9.183, 9.999, 25.153], [0.464, 9.862, 21.839], [2.044, 7.05, 19.839], [5.682, 8.535, 23.759], [9.189, 5.659, 21.474], [2.183, 0.758, 23.573], [2.184, 3.284, 23.761], [7.433, 0.792, 25.528], [7.446, 8.445, 20.326], [2.293, 4.453, 19.607], [0.442, 4.594, 21.443], [7.432, 7.417, 24.049], [3.931, 6.043, 25.52], [4.017, 2.986, 17.884], [3.933, 3.134, 20.046], [2.183, 10.0, 25.154], [3.934, 8.851, 25.58], [9.181, 0.753, 23.57], [5.644, 0.511, 21.49], [7.38, 1.914, 21.875], [9.238, 9.572, 20.02], [5.736, 7.058, 14.832], [7.44, 7.127, 21.899], [7.423, 3.102, 20.102], [3.933, 0.793, 25.524], [2.183, 8.534, 23.762], [3.936, 9.873, 21.611], [5.684, 6.01, 23.568], [2.186, 5.694, 21.385], [3.933, 2.168, 24.053], [9.183, 3.278, 23.764], [5.683, 4.752, 25.149], [7.43, 3.603, 25.579], [3.931, 7.419, 24.051], [0.44, 3.015, 19.911], [7.432, 8.851, 25.576], [3.897, 8.433, 20.09], [3.97, 1.916, 21.868], [0.434, 3.6, 25.579], [5.706, 4.337, 19.747], [5.684, 10.002, 25.153], [9.184, 8.53, 23.761], [0.43, 6.041, 25.529], [9.202, 0.541, 21.496], [3.908, 7.135, 21.766], [9.186, 6.002, 23.568], [2.193, 0.538, 21.46], [2.177, 6.007, 23.57], [3.933, 3.602, 25.579], [9.087, 4.415, 19.673], [0.437, 8.477, 20.41], [0.432, 7.413, 24.054], [2.101, 9.58, 19.904], [5.682, 5.722, 21.36], [7.436, 4.606, 21.605], [0.433, 8.85, 25.58], [7.432, 6.044, 25.52], [5.662, 1.738, 19.87], [2.182, 4.751, 25.152], [7.432, 2.166, 24.054], [0.448, 7.126, 21.93], [3.93, 4.593, 21.556], [0.433, 2.165, 24.053], [5.683, 3.285, 23.758], [7.399, 9.886, 21.729], [2.412, 4.155, 15.919], [0.438, 1.875, 21.857], [5.685, 0.759, 23.572], [9.183, 4.75, 25.153], [0.431, 0.79, 25.524], [9.148, 1.87, 20.007], [0.353, 2.655, 17.997], [9.22, 7.073, 19.973], [2.082, 6.054, 13.675], [4.645, 2.074, 13.384], [5.36, 9.868, 16.515], [9.76, 2.889, 14.879], [2.54, 5.971, 17.823], [9.26, 5.044, 13.633], [6.156, 4.016, 16.819], [0.562, 5.075, 14.979], [6.225, 9.427, 14.25], [8.667, 0.2, 17.069], [5.764, 7.516, 17.147], [7.221, 2.626, 18.032], [2.221, 1.893, 19.972], [3.824, 8.146, 18.054], [7.9, 6.53, 14.606], [6.23, 0.914, 13.743], [9.957, 8.231, 17.334], [5.773, 7.114, 19.847], [7.469, 5.91, 16.84], [7.862, 8.572, 15.66], [4.134, 5.557, 14.601], [9.21, 5.93, 18.089], [6.485, 0.517, 18.031], [3.139, 9.644, 16.14], [0.488, 5.556, 17.13], [0.025, 1.411, 16.378], [7.348, 8.562, 12.498], [4.58, 3.022, 15.407]]}, "structure_after_r2SCAN": {"cell_angstrom": [10.5, 10.5, 31.0], "elements": "O Si O O O O O O O O O O O Si Si Si O O Si Si O O O O Si Si O Si Si O Si O Si O O O O Si O Si Si O O O Si O O O O O Si O O O O O O O Si O Si O Si O O Si Si Si Si O O O O Hf O O O Hf O O O Hf O O Hf O O Hf Hf O O Hf O O O O Hf O O O O Hf Hf O Hf O Hf Hf O Hf O O O Hf O O Hf O O Hf O O O Hf Hf O Hf O O O O Hf Hf O O Hf O O O O O Hf O O O O O Sm O O Sm O Sm Sm Sm O Sm O O O Sm O O O O O Sm Sm Sm Sm O Sm O O", "tags": "100110001110111100110010000011100110110001111101011010011110000111001100121121222111221122211111122121222221211212221121221121112212211221112221111111111111111111111111111111", "positions_angstrom": [[7.428, 8.892, 17.955], [8.002, 7.991, 6.305], [7.133, 3.147, 7.676], [7.874, 6.557, 9.726], [1.435, 6.574, 10.769], [8.863, 3.274, 5.768], [6.727, 7.056, 5.919], [1.797, 2.548, 8.755], [9.973, 7.486, 14.626], [4.404, 5.929, 16.643], [3.827, 6.784, 11.863], [3.029, 1.208, 6.841], [0.587, 10.02, 15.417], [7.781, 9.454, 11.117], [8.407, 3.831, 13.682], [3.12, 3.085, 16.244], [7.755, 9.486, 5.644], [6.931, 1.698, 5.42], [4.356, 5.281, 11.437], [2.208, 7.156, 12.054], [6.109, 5.636, 8.052], [7.339, 0.576, 7.78], [0.582, 4.352, 9.834], [2.779, 5.827, 8.657], [5.842, 5.8, 6.464], [6.678, 1.872, 8.547], [9.803, 2.257, 8.224], [6.895, 0.259, 6.221], [5.005, 9.209, 9.76], [2.296, 1.692, 16.026], [0.328, 8.429, 15.619], [10.271, 7.116, 8.436], [10.006, 3.238, 6.906], [4.126, 9.492, 11.084], [4.657, 4.505, 12.797], [5.298, 10.439, 6.223], [5.708, 5.342, 10.585], [8.455, 1.885, 11.174], [10.113, 4.796, 7.352], [2.876, 5.554, 7.057], [8.895, 7.682, 9.095], [7.308, 2.101, 10.018], [8.182, 2.897, 12.384], [6.495, 9.793, 10.128], [8.45, 9.354, 16.756], [1.94, 8.73, 12.201], [8.03, 8.326, 7.89], [3.09, 4.487, 10.775], [1.516, 6.285, 6.472], [2.609, 0.963, 12.032], [3.036, 9.955, 12.239], [4.183, 9.732, 8.389], [8.385, 0.353, 11.665], [0.881, 2.665, 6.256], [4.234, 6.1, 6.334], [9.019, 8.786, 10.258], [1.829, 7.833, 15.872], [3.682, 9.87, 13.768], [1.915, 5.27, 9.935], [3.01, 3.944, 6.864], [10.464, 6.344, 7.013], [6.355, 4.455, 5.649], [4.367, 0.51, 7.427], [7.072, 4.246, 14.485], [10.022, 2.13, 10.695], [6.284, 6.353, 9.463], [2.219, 2.569, 7.175], [7.271, 3.165, 6.064], [0.308, 2.774, 9.446], [5.312, 7.644, 9.485], [9.401, 7.14, 6.006], [5.075, 1.674, 8.329], [5.586, 9.937, 19.571], [9.032, 10.26, 24.925], [0.314, 10.129, 21.619], [1.91, 7.338, 19.655], [5.532, 8.797, 23.532], [9.042, 5.943, 21.263], [2.032, 1.02, 23.345], [2.033, 3.545, 23.534], [7.283, 1.054, 25.301], [7.306, 8.714, 20.103], [2.115, 4.714, 19.454], [0.292, 4.872, 21.273], [7.282, 7.678, 23.822], [3.781, 6.305, 25.293], [3.828, 3.254, 17.702], [3.782, 3.404, 19.856], [2.033, 10.262, 24.927], [3.784, 9.113, 25.353], [9.03, 1.014, 23.342], [5.497, 0.781, 21.266], [7.229, 2.179, 21.662], [9.093, 9.856, 19.791], [5.46, 7.479, 14.553], [7.287, 7.405, 21.672], [7.282, 3.395, 19.928], [3.783, 1.054, 25.297], [2.033, 8.795, 23.534], [3.787, 10.14, 21.371], [5.533, 6.271, 23.34], [2.033, 5.968, 21.193], [3.782, 2.43, 23.826], [9.032, 3.54, 23.537], [5.533, 5.014, 24.922], [7.279, 3.864, 25.352], [3.781, 7.681, 23.824], [0.293, 3.308, 19.747], [7.281, 9.112, 25.349], [3.745, 8.709, 19.877], [3.82, 2.178, 21.648], [0.284, 3.861, 25.352], [5.555, 4.623, 19.552], [5.533, 10.263, 24.925], [9.034, 8.792, 23.534], [0.28, 6.302, 25.302], [9.05, 0.806, 21.27], [3.769, 7.408, 21.551], [9.036, 6.264, 23.341], [2.04, 0.803, 21.23], [2.027, 6.269, 23.343], [3.783, 3.864, 25.352], [8.952, 4.684, 19.527], [0.287, 8.755, 20.195], [0.282, 7.675, 23.827], [1.94, 9.868, 19.671], [5.528, 6.002, 21.139], [7.279, 4.892, 21.413], [0.283, 9.111, 25.353], [7.282, 6.305, 25.293], [5.517, 2.039, 19.672], [2.032, 5.013, 24.925], [7.281, 2.427, 23.827], [0.294, 7.4, 21.71], [3.781, 4.867, 21.356], [0.283, 2.426, 23.826], [5.532, 3.547, 23.531], [7.25, 10.154, 21.499], [2.267, 4.394, 15.717], [0.289, 2.138, 21.635], [5.535, 1.021, 23.345], [9.033, 5.012, 24.926], [0.28, 1.052, 25.297], [8.99, 2.137, 19.797], [0.209, 3.03, 17.824], [9.075, 7.361, 19.764], [1.905, 6.289, 13.38], [4.146, 2.276, 13.062], [5.244, 10.242, 16.204], [9.59, 3.225, 14.673], [2.366, 6.214, 17.628], [9.064, 5.266, 13.249], [6.029, 4.262, 16.528], [0.364, 5.315, 14.701], [6.006, 9.806, 13.956], [8.54, 0.458, 16.844], [5.635, 7.832, 16.874], [7.164, 2.966, 17.857], [2.074, 2.16, 19.757], [3.629, 8.487, 17.83], [7.724, 6.913, 14.093], [5.872, 1.194, 13.0], [9.835, 8.486, 17.023], [5.617, 7.397, 19.616], [7.292, 6.201, 16.453], [7.703, 8.899, 15.402], [3.915, 5.882, 14.431], [8.98, 6.181, 17.831], [6.385, 0.82, 17.821], [2.944, 9.933, 15.982], [0.302, 5.846, 16.861], [-0.13, 1.726, 16.172], [7.331, 8.557, 12.389], [4.404, 3.135, 15.214]]}, "notes_on_the_results": {"known_limit": "Where our DFT code holds a lanthanide's 4f shell in the core, it uses pslibrary's PAW files with an added f projector. That projector was set by agreement with VASP, so a repeat in VASP isn't wholly independent. "}, "run_times": ["melt and quench of 2 cells with the learned potential PET-MAD, 64 runs (174 atoms): 2,109 to 6,602 s each on 4 vCPUs (AMD EPYC, Intel Xeon).", "r²SCAN relaxation in our DFT code, 126 runs (174 atoms): 210 to 1,578 s each on 16 vCPUs (AMD EPYC, Intel Xeon).", "HSE06 single point in our DFT code, 4 runs (174 atoms): 785 to 1,140 s each on 16 vCPUs (AMD EPYC, Intel Xeon)."]}